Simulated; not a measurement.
{"formula": "LaPdCuSb2", "space_group": "P4/nmm", "property": "Mössbauer parameters", "of": {"nucleus": "121Sb"}, "method": {"name": "r²SCAN", "program": "dft", "known_error": "In our tests its isomer shifts missed 16 measured ones by 0.5 mm/s on average, and its quadrupole couplings missed 83 measured ones of various elements, three of them Sb's, by 10% in the median."}, "notes": ["The parameters are for atoms at rest. Velocities are for the γ ray of 37.13 keV. The coupling is eQVzz, for the ground level's tabulated quadrupole moment Q of −543 mb (Stone, IAEA, INDC(NDS)-0833, 2021). A site's number counts its element's sites in the structure's order.", "The isomer shift is against InSb, from the density at the nucleus by a straight line that is fitted to the measured shifts of 16 sites. In our tests that line put InSb itself at +0.47 mm/s, and not at zero. How well it ranks similar crystals hasn't been tested.", "Spin–orbit coupling is left out, which can move the gradients at and beside Sb. In our tests it moved some heavy elements' by next to nothing, and Bi's in Bi₂Se₃ by over half."], "caution": "Some of these results are doubtful; see the notes after them.", "structure": {"origin_choice": 2, "cell": {"a": 4.652, "c": 10.363}, "sites": [["La", "2c", 0.25, 0.25, 0.2365], ["Pd", "2a", 0.75, 0.25, 0], ["Cu", "2c", 0.25, 0.25, 0.6246], ["Sb", "2b", 0.75, 0.25, 0.5], ["Sb", "2c", 0.25, 0.25, 0.8677]], "relaxed_in": "r²SCAN", "starting_structure": "a calculated one from the Open Quantum Materials Database"}, "values": {"sites": {"Sb1": {"isomer_shift_mm_per_s": -1.06, "quadrupole_coupling_mm_per_s": 10.56, "Vzz_1e21_V_per_m2": -24.1, "asymmetry": 0, "Vzz_axis": "along c"}, "Sb2": {"isomer_shift_mm_per_s": 2.03, "quadrupole_coupling_mm_per_s": -0.69, "Vzz_1e21_V_per_m2": 1.58, "asymmetry": 0, "Vzz_axis": "along c (towards a neighbouring Cu)"}}, "mean_isomer_shift_mm_per_s": 0.49}, "ground_state": {"method": "r²SCAN", "program": "dft", "energy_above_hull_meV_per_atom": 46, "magnetic_order": "none"}, "notes_on_the_results": {"notes": ["At Sb2, a coarser mesh of k-points changes the quadrupole coupling by 0.09 mm/s.", "By Löwdin's projections, Sb1's valence shell holds 1.73 s and 3.65 p electrons, of which the p orbital along the axis of Vzz holds 1.39 electrons, and the two across it 1.13 each on average; Sb2's valence shell holds 1.53 s and 3.74 p electrons, of which the p orbital along the axis of Vzz holds 1.25 electrons, and the two across it 1.24 each on average. These counts move charge from anions to cations, so they compare only between sites with like neighbours, and to about 0.03 electron. In our tests such counts followed large changes of a gradient, but not always those of about 10%. In a few test crystals an s electron was worth about −19 mm/s of shift, and a p electron +1."]}, "run_times": {"this_property": ["r²SCAN single point with electric field gradients (10 atoms, 1,800 k-points): 21 s on 16 vCPUs (AMD EPYC).", "r²SCAN single point with electric field gradients (10 atoms, 800 k-points): 38 s on 4 vCPUs (AMD EPYC).", "r²SCAN single point (10 atoms, 384 k-points): 30 s on 4 vCPUs (AMD EPYC).", "Together these used 10 vCPU-minutes."]}}